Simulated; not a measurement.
{"formula": "SrIrIn2", "space_group": "Cmcm", "property": "optical response and colour of a metal", "method": {"name": "r²SCAN", "program": "dft", "known_error": "In our tests on 21 metals, its reflectance near 633 nm missed the measured one by 4 percentage points in the median, but by 19 to 28 in copper, TiN and AuAl₂, and in an earlier test by 38 in VN."}, "notes": ["The spectrum is that of independent particles, without local fields or spin–orbit coupling. The free electrons' damping isn't calculated, but taken as 0.1 eV. The transitions between bands are smeared by 0.1 eV, and their lifetimes, which would smooth peaks and dips, are left out.", "A reflectance is a flat surface's at normal incidence, and the colour is that of its mirror reflection in daylight. They and ε are means over polarisations. The film is free-standing and has that mean ε, and the sunlight is AM1.5G. The sphere is far smaller than the wavelength, and a value for a range is a mean over photon energy. The dip is the lowest clear local minimum from 390 to 750 nm, and its place is only rough.", "The lowest plasmon is taken as the first energy at which ε₁ rises through zero with an ε₂ under 2, or under 5 if that zero is sharp. The strongest peak of energy loss can lie far higher. Over 8 eV ε₁ often grazes zero, so the plasmon can be many eV wide, and another zero could have counted. Its energy hasn't been tested against measurement."], "structure": {"cell": {"a": 4.395, "b": 11.094, "c": 7.965}, "sites": [["Sr", "4c", 0, 0.0594, 0.25], ["Ir", "4c", 0, 0.7813, 0.25], ["In", "8f", 0, 0.3429, 0.054]], "relaxed_in": "r²SCAN", "starting_structure": "a calculated one from the Materials Project"}, "values": {"unscreened_plasma_energy_of_free_electrons_eV": 4.2, "least_unscreened_plasma_energy_over_polarisations_eV": 2.8, "polarisation_of_plasmon_and_onset": "along a", "lowest_plasmon_eV": 11.97, "interband_onset_eV": null, "reflectance_percent": {"450 nm": 46, "550 nm": 47, "633 nm": 55, "650 nm": 55}, "permittivity_at_633_nm": {"ε1": -4.5, "ε2": 14}, "dip_in_reflectance": {"wavelength_nm": 400, "reflectance_percent": 44}, "interband_ε2": {"0.5 eV": 42, "0.75 eV": 31, "1 eV": 26, "1.25 eV": 22, "1.5 eV": 18, "2 eV": 13, "3 eV": 10, "5 eV": 4.8}, "plasmonic_quality_−ε1/ε2_at_633_nm": 0.33, "colour_CIELAB": {"L*": 75, "a*": 3, "b*": 3, "C*": 4}, "sunlight_absorbed_by_an_opaque_piece_percent": 43, "daylight_through_a_10_nm_film_percent": 35, "width_of_hyperbolic_range_eV": 0.0, "absorption_of_a_small_sphere_in_water_um2_per_um3": {"400 to 700 nm": 20, "700 to 1350 nm": 6.5}, "mean_interband_ε2_from_800_to_2500_nm": 27}, "ground_state": {"method": "r²SCAN", "program": "dft", "energy_above_hull_meV_per_atom": 0, "magnetic_order": "none"}, "notes_on_the_results": {"notes": ["The free electrons' plasma energy is 4.20 eV (4.8 along a, 2.8 along b and 4.7 along c). The plasmon is given for light polarised along a, where the crystal conducts best. That polarisation's ε₁ first rises through zero at 1.50 eV, but with an ε₂ of 21 that is too damped to count as a plasmon. The lowest zero that is sharp, or has little loss, is the plasmon at 11.97 eV.", "For light polarised along a, the ε₂ of the transitions between bands is already over 1 at 0.3 eV, the lowest energy that is looked at, so no onset is given. A clear window, in which it stays under 1 just above the plasmon, is looked for only where the plasmon lies under 5 eV.", "At 633 nm, by axis, ε is −11 + 19i along a, 3.8 + 12i along b and −6.5 + 11i along c. Depending on the polarisation, it reflects 66% along a, 40% along b and 59% along c, a contrast of 26 points.", "The absorption of a small sphere of it in water has no strong, clear peak between 0.5 and 5 eV, but rises to 87 μm² per μm³ by 5 eV. The sphere's plasmon needs ε₁ near −3.5 and a small ε₂.", "From 0.89 eV to 3.47 eV, ε₁ is negative for one polarisation and positive for another, and that is the widest of several such stretches. But to count as hyperbolic it has to be larger in size than ε₂ in both, and no such range is 0.05 eV wide. Within that stretch it comes nearest at 2.12 eV, where ε is −5.4 + 13i along a, 5.1 + 12i along b and −4.1 + 9.2i along c."]}, "run_times": {"this_property": ["r²SCAN single point with independent-particle optics (8 atoms, 320 k-points, 75 empty bands): 34 min on 4 vCPUs (AMD EPYC)."]}}